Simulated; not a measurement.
{"formula": "SbP3O9", "space_group": "Cc", "property": "Raman spectrum", "method": {"name": "harmonic modes at Γ, from force constants, Born charges and Raman tensors by perturbation theory in r²SCAN, with Placzek's formula for a powder's areas at 532 nm and 300 K, off resonance", "program": "The DFT code, with our own scripts for the modes, their symmetries and their areas", "known_error": "In our tests on 40 insulators, half of 110 measured Raman lines were met within 1.4%, and nine in ten within 7%; the line of largest area was the one that is measured strongest in 8 of 10 crystals (whose spectra we took from memory), and no efficiency was set against a measured one."}, "notes": ["Strongest means of largest area. Widths aren't calculated, and a narrow line may stand taller.", "Only a few kinds of bond are examined in naming a mode's motion, so it may also stretch others.", "Stability away from Γ wasn't calculated.", "The values leave out spin–orbit coupling.", "The remaining notes are on the crystal's structure and ground state.", "The gap in r²SCAN is typically 20 to 30% too narrow, by our tests."], "caution": "Some of these results are doubtful; see the notes after them.", "values": {"lines_allowed_by_symmetry": 75, "strongest_line_cm-1": 663, "strongest_line_percent_of_area": 8, "strongest_line_efficiency_1e-9_per_cm_per_sr": 28, "total_efficiency_1e-9_per_cm_per_sr": 370, "lines": [{"frequency_cm-1": 44, "symmetry": "A″", "area_percent_of_strongest": null, "kinetic_energy_and_motion": "O 75%, P 17%"}, {"frequency_cm-1": 50, "symmetry": "A′", "area_percent_of_strongest": 10, "kinetic_energy_and_motion": "O 73%, Sb 22%"}, {"frequency_cm-1": 61, "symmetry": "A″", "area_percent_of_strongest": 4, "kinetic_energy_and_motion": "O 54%, Sb 26%, P 20%"}, {"frequency_cm-1": 66, "symmetry": "A′", "area_percent_of_strongest": 53, "kinetic_energy_and_motion": "O 79%"}, {"frequency_cm-1": 86, "symmetry": "A′", "area_percent_of_strongest": 13, "kinetic_energy_and_motion": "O 59%, P 20%, Sb 20%"}, {"frequency_cm-1": 87, "symmetry": "A″", "area_percent_of_strongest": 4, "kinetic_energy_and_motion": "O 72%, Sb 17%"}, {"frequency_cm-1": 109, "symmetry": "A″", "area_percent_of_strongest": 3, "kinetic_energy_and_motion": "O 66%, Sb 23%"}, {"frequency_cm-1": 112, "symmetry": "A′", "area_percent_of_strongest": 13, "kinetic_energy_and_motion": "O 78%"}, {"frequency_cm-1": 118, "symmetry": "A″", "area_percent_of_strongest": 21, "kinetic_energy_and_motion": "Sb 45%, O 42%"}, {"frequency_cm-1": 124, "symmetry": "A″", "area_percent_of_strongest": 2, "kinetic_energy_and_motion": "O 66%, Sb 26%"}, {"frequency_cm-1": 124, "symmetry": "A′", "area_percent_of_strongest": 3, "kinetic_energy_and_motion": "O 78%, P 17%"}, {"frequency_cm-1": 139, "symmetry": "A′", "area_percent_of_strongest": 40, "kinetic_energy_and_motion": "O 51%, Sb 44%"}, {"frequency_cm-1": 143, "symmetry": "A″", "area_percent_of_strongest": 35, "kinetic_energy_and_motion": "O 58%, Sb 32%"}, {"frequency_cm-1": 145, "symmetry": "A′", "area_percent_of_strongest": 27, "kinetic_energy_and_motion": "O 54%, Sb 41%"}, {"frequency_cm-1": 152, "symmetry": "A″", "area_percent_of_strongest": 19, "kinetic_energy_and_motion": "O 68%, P 18%"}, {"frequency_cm-1": 157, "symmetry": "A′", "area_percent_of_strongest": 44, "kinetic_energy_and_motion": "O 49%, Sb 38%"}, {"frequency_cm-1": 174, "symmetry": "A′", "area_percent_of_strongest": 6, "kinetic_energy_and_motion": "O 67%, Sb 18%"}, {"frequency_cm-1": 181, "symmetry": "A″", "area_percent_of_strongest": 12, "kinetic_energy_and_motion": "O 78%, P 17%"}, {"frequency_cm-1": 200, "symmetry": "A″", "area_percent_of_strongest": "<1", "kinetic_energy_and_motion": "O 77%, P 16%"}, {"frequency_cm-1": 213, "symmetry": "A″", "area_percent_of_strongest": 14, "kinetic_energy_and_motion": "O 71%, Sb 21%"}, {"frequency_cm-1": 222, "symmetry": "A′", "area_percent_of_strongest": 43, "kinetic_energy_and_motion": "O 84%"}, {"frequency_cm-1": 248, "symmetry": "A″", "area_percent_of_strongest": 8, "kinetic_energy_and_motion": "O 55%, Sb 25%, P 20%"}, {"frequency_cm-1": 254, "symmetry": "A′", "area_percent_of_strongest": 28, "kinetic_energy_and_motion": "O 71%, P 21%"}, {"frequency_cm-1": 272, "symmetry": "A′", "area_percent_of_strongest": 6, "kinetic_energy_and_motion": "O 89%"}, {"frequency_cm-1": 276, "symmetry": "A″", "area_percent_of_strongest": 3, "kinetic_energy_and_motion": "O 91%"}, {"frequency_cm-1": 290, "symmetry": "A″", "area_percent_of_strongest": 2, "kinetic_energy_and_motion": "O 88%"}, {"frequency_cm-1": 309, "symmetry": "A′", "area_percent_of_strongest": 5, "kinetic_energy_and_motion": "O 87%"}, {"frequency_cm-1": 313, "symmetry": "A″", "area_percent_of_strongest": 21, "kinetic_energy_and_motion": "O 87%"}, {"frequency_cm-1": 333, "symmetry": "A′", "area_percent_of_strongest": 1, "kinetic_energy_and_motion": "O 84%"}, {"frequency_cm-1": 342, "symmetry": "A′", "area_percent_of_strongest": 11, "kinetic_energy_and_motion": "O 85%"}, {"frequency_cm-1": 349, "symmetry": "A″", "area_percent_of_strongest": 7, "kinetic_energy_and_motion": "O 90%"}, {"frequency_cm-1": 355, "symmetry": "A′", "area_percent_of_strongest": 55, "kinetic_energy_and_motion": "O 88%"}, {"frequency_cm-1": 361, "symmetry": "A″", "area_percent_of_strongest": 14, "kinetic_energy_and_motion": "O 91%"}, {"frequency_cm-1": 370, "symmetry": "A′", "area_percent_of_strongest": 53, "kinetic_energy_and_motion": "O 87%"}, {"frequency_cm-1": 386, "symmetry": "A″", "area_percent_of_strongest": 3, "kinetic_energy_and_motion": "O 87%"}, {"frequency_cm-1": 413, "symmetry": "A′", "area_percent_of_strongest": 47, "kinetic_energy_and_motion": "O 88%"}, {"frequency_cm-1": 418, "symmetry": "A″", "area_percent_of_strongest": "<1", "kinetic_energy_and_motion": "O 93%"}, {"frequency_cm-1": 431, "symmetry": "A′", "area_percent_of_strongest": 61, "kinetic_energy_and_motion": "O 79%, P 20%"}, {"frequency_cm-1": 442, "symmetry": "A″", "area_percent_of_strongest": 3, "kinetic_energy_and_motion": "P 50%, O 49%"}, {"frequency_cm-1": 462, "symmetry": "A′", "area_percent_of_strongest": 4, "kinetic_energy_and_motion": "O 67%, P 32%"}, {"frequency_cm-1": 473, "symmetry": "A″", "area_percent_of_strongest": 3, "kinetic_energy_and_motion": "O 80%, P 19%"}, {"frequency_cm-1": 477, "symmetry": "A′", "area_percent_of_strongest": 5, "kinetic_energy_and_motion": "O 69%, P 31%"}, {"frequency_cm-1": 485, "symmetry": "A″", "area_percent_of_strongest": 1, "kinetic_energy_and_motion": "O 67%, P 32%"}, {"frequency_cm-1": 502, "symmetry": "A″", "area_percent_of_strongest": 2, "kinetic_energy_and_motion": "O 68%, P 31%"}, {"frequency_cm-1": 506, "symmetry": "A′", "area_percent_of_strongest": 6, "kinetic_energy_and_motion": "O 59%, P 39%"}, {"frequency_cm-1": 530, "symmetry": "A″", "area_percent_of_strongest": 2, "kinetic_energy_and_motion": "O 65%, P 34%"}, {"frequency_cm-1": 535, "symmetry": "A′", "area_percent_of_strongest": 14, "kinetic_energy_and_motion": "O 79%, P 21%"}, {"frequency_cm-1": 560, "symmetry": "A″", "area_percent_of_strongest": 1, "kinetic_energy_and_motion": "O 73%, P 27%"}, {"frequency_cm-1": 564, "symmetry": "A′", "area_percent_of_strongest": 15, "kinetic_energy_and_motion": "O 69%, P 30%"}, {"frequency_cm-1": 588, "symmetry": "A′", "area_percent_of_strongest": 32, "kinetic_energy_and_motion": "O 74%, P 25%"}, {"frequency_cm-1": 607, "symmetry": "A″", "area_percent_of_strongest": 3, "kinetic_energy_and_motion": "O 74%, P 25%"}, {"frequency_cm-1": 663, "symmetry": "A′", "area_percent_of_strongest": 100, "kinetic_energy_and_motion": "O 52%, P 48%"}, {"frequency_cm-1": 678, "symmetry": "A″", "area_percent_of_strongest": "<1", "kinetic_energy_and_motion": "P 53%, O 47%"}, {"frequency_cm-1": 726, "symmetry": "A″", "area_percent_of_strongest": "<1", "kinetic_energy_and_motion": "O 61%, P 39%"}, {"frequency_cm-1": 753, "symmetry": "A′", "area_percent_of_strongest": 2, "kinetic_energy_and_motion": "P 63%, O 37%; stretches P–O"}, {"frequency_cm-1": 755, "symmetry": "A′", "area_percent_of_strongest": 6, "kinetic_energy_and_motion": "P 58%, O 42%"}, {"frequency_cm-1": 787, "symmetry": "A″", "area_percent_of_strongest": 3, "kinetic_energy_and_motion": "P 74%, O 26%; stretches P–O"}, {"frequency_cm-1": 913, "symmetry": "A′", "area_percent_of_strongest": 1, "kinetic_energy_and_motion": "O 85%; stretches P–O"}, {"frequency_cm-1": 955, "symmetry": "A″", "area_percent_of_strongest": 1, "kinetic_energy_and_motion": "O 77%, P 23%; stretches P–O"}, {"frequency_cm-1": 981, "symmetry": "A″", "area_percent_of_strongest": 9, "kinetic_energy_and_motion": "O 80%, P 20%; stretches P–O"}, {"frequency_cm-1": 1010, "symmetry": "A′", "area_percent_of_strongest": 13, "kinetic_energy_and_motion": "O 71%, P 29%; stretches P–O"}, {"frequency_cm-1": 1031, "symmetry": "A′", "area_percent_of_strongest": 13, "kinetic_energy_and_motion": "O 69%, P 31%; stretches P–O"}, {"frequency_cm-1": 1035, "symmetry": "A″", "area_percent_of_strongest": 4, "kinetic_energy_and_motion": "O 74%, P 26%; stretches P–O"}, {"frequency_cm-1": 1078, "symmetry": "A′", "area_percent_of_strongest": 3, "kinetic_energy_and_motion": "O 87%; stretches P–O"}, {"frequency_cm-1": 1087, "symmetry": "A″", "area_percent_of_strongest": 1, "kinetic_energy_and_motion": "O 91%; stretches P–O"}, {"frequency_cm-1": 1102, "symmetry": "A′", "area_percent_of_strongest": 5, "kinetic_energy_and_motion": "O 90%; stretches P–O"}, {"frequency_cm-1": 1116, "symmetry": "A″", "area_percent_of_strongest": 6, "kinetic_energy_and_motion": "O 74%, P 26%; stretches P–O"}, {"frequency_cm-1": 1128, "symmetry": "A″", "area_percent_of_strongest": 4, "kinetic_energy_and_motion": "O 77%, P 23%; stretches P–O"}, {"frequency_cm-1": 1146, "symmetry": "A′", "area_percent_of_strongest": 45, "kinetic_energy_and_motion": "O 68%, P 32%; stretches P–O"}, {"frequency_cm-1": 1206, "symmetry": "A′", "area_percent_of_strongest": 79, "kinetic_energy_and_motion": "O 58%, P 42%; stretches P–O"}, {"frequency_cm-1": 1217, "symmetry": "A′", "area_percent_of_strongest": 61, "kinetic_energy_and_motion": "O 59%, P 41%; stretches P–O"}, {"frequency_cm-1": 1218, "symmetry": "A″", "area_percent_of_strongest": 61, "kinetic_energy_and_motion": "O 58%, P 41%; stretches P–O"}, {"frequency_cm-1": 1270, "symmetry": "A″", "area_percent_of_strongest": 52, "kinetic_energy_and_motion": "O 57%, P 43%; stretches P–O"}, {"frequency_cm-1": 1280, "symmetry": "A′", "area_percent_of_strongest": 31, "kinetic_energy_and_motion": "O 57%, P 43%; stretches P–O"}, {"frequency_cm-1": 1313, "symmetry": "A″", "area_percent_of_strongest": 11, "kinetic_energy_and_motion": "O 58%, P 42%; stretches P–O"}], "optical_modes_by_where_symmetry_allows_them": {"Raman and infrared": "37A′ + 38A″"}, "mean_electronic_permittivity": 2.71}, "structure": {"cell": {"a": 13.938, "b": 6.595, "c": 10.267, "beta": 124.76}, "sites": [["Sb", "4a", 0, 0.2667, 0], ["P", "4a", 0.17, 0.1424, 0.8796], ["P", "4a", 0.2449, 0.4263, 0.736], ["P", "4a", 0.3437, 0.0611, 0.6758], ["O", "4a", 0.0614, 0.2432, 0.8481], ["O", "4a", 0.1601, 0.0357, 0.2872], ["O", "4a", 0.1215, 0.5066, 0.1158], ["O", "4a", 0.2504, 0.3171, 0.8776], ["O", "4a", 0.2647, 0.2514, 0.6465], ["O", "4a", 0.248, 0.1035, 0.0682], ["O", "4a", 0.3408, 0.5755, 0.8029], ["O", "4a", 0.402, 0.0038, 0.3461], ["O", "4a", 0.42, 0.1045, 0.6219]], "relaxed_in": "r²SCAN", "starting_structure": "a calculated one from the Alexandria database"}, "ground_state": {"method": "r²SCAN", "program": "dft", "energy_above_hull_meV_per_atom": 0, "magnetic_order": "none"}, "notes_on_the_results": {"notes": ["Its lines under 50 cm⁻¹ aren't counted among the strongest, in the shares or in the efficiencies. They lie close to the laser's own line, and their areas go nearly as the inverse square of an unsure frequency. As calculated, and in percent of the strongest line above 50 cm⁻¹, the area is 35 at 44 cm⁻¹.", "The line at 1206 cm⁻¹ is 79% as strong as the strongest, so the calculation's error could make them change places.", "In the vibration at 663 cm⁻¹, with the largest move of an atom taken as 0.1 Å, the first-order changes of length include +0.01 to +0.09 Å for P–O (1.47 to 1.62 Å long, and changing most at 1.62) and −0.05 to −0.03 Å for Sb–O (2.05 to 2.34 Å long, and changing most at 2.17).", "For the three strongest lines above 50 cm⁻¹, the sites with at least 15% of the kinetic energy are: P3 (20%), O4 (17%) and P2 (16%) in the A′ line at 663 cm⁻¹; O9 (45%) and P3 (32%) in the A′ line at 1206 cm⁻¹; O9 (35%), P3 (27%) and O7 (19%) in the A″ line at 1218 cm⁻¹. An element's sites are numbered in the structure's order.", "Polar modes are given at their transverse frequencies, with only the Raman area that is scattered within about 15 cm⁻¹ of those. Their longitudinal and oblique waves scatter at other frequencies, up to 1328 cm⁻¹, and are left out of the lines, the total and the shares.", "The remaining notes are on the crystal's structure and ground state.", "The crystal's relaxation moved far from the starting structure."]}, "run_times": {"this_property": ["r²SCAN DFPT Γ-point phonons, permittivity and Born charges with their ground state (26 atoms, 30 k-points, further k-points of its own for the field's response): 76 s on 16 vCPUs (AMD EPYC).", "r²SCAN DFPT Raman tensors and χ⁽²⁾ with their ground state (26 atoms, 18 k-points, further k-points of its own for the field's response): 3.1 min on 16 vCPUs (Intel Xeon).", "Together these used 70 vCPU-minutes."]}}